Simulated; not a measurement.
{"step": "SiI2N(CH3)2* → N(CH3)2* + SiI2*", "face": "ScSi(010)", "about": "Part of a network of reactions for the thermal atomic layer deposition of ScSi on itself. The slab was cut from the crystal at rev-vdW-DF2's lattice (a = 3.975, b = 9.870, c = 3.658 Å), and is 7.6 Å thick, with its lowest 50% of atoms held and Sc and Si outermost. In rev-vdW-DF2 it had the lowest surface energy of 26 endings of 9 low-index faces that aren't polar, each in its smallest cell, at chemical potentials midway between those of the film's equilibria with its two neighbouring solids. In rev-vdW-DF2's tests of this slab with Cl, CO and an adatom, a finer k-mesh than the energies' moved an energy of adsorption by up to 0.01 eV (0.6%), a wider cell (where the site was the same) by 0.007 eV (0.3%), and more held layers by 0.02 eV (1.1%), where the percentages are of those energies' mean size. Its low work function can bring the program's warning of density in the vacuum, but 7.5 Å more vacuum moved the energies of HN(CH₃)₂, CH₃ and Br by at most 0.001 eV (0.1% of their binding).", "method": "Plane-wave PAW DFT in our DFT code. rev-vdW-DF2 made the structures and vibrations, from starts that learned potentials proposed, and r²SCAN+rVV10, optB88-vdW and RPBE are single points on those structures. optB88-vdW is close kin to rev-vdW-DF2, so their agreement shows little, and RPBE has no dispersion, so it binds large fragments too weakly. A star marks what is adsorbed. Each fragment is alone in its cell on a clean face, where a film that grows is crowded and rough. Energies are electronic, with no zero-point energy unless they say so. The slab is Sc32Si32, with its lowest 32 atoms held, in a cell of 1.16 nm² by 25 Å, with a dipole correction. Its k-mesh is 2×2 shifted for structures and 3×3 for energies, which are extrapolated from a Gaussian smearing of 0.2 eV. Each energy had a search for lower electronic states. rev-vdW-DF2's also tested for a magnet, and the other methods have spin only where it found one. Wavenumbers are with the slab held still, so by the reduced mass the stretch of a bond to one of its atoms is too low, by up to about half where that atom is much the lighter. Reactants and products are each at their lowest found, and apart, from runs that aren't among those timed here. Atoms count as bonded within 1.22 times the sum of their covalent radii plus 0.1 Å, and hollows of different stacking aren't told apart.", "search": "The learned potential PET-MAD began 36 scans and 80 guesses with the bonds half made, and refined the lowest. Another learned potential climbed from 32 copies of the lowest tops. DFT tried 4 of the lowest paths, and a lower one may exist. Moves between sites and conformers are taken to be faster than the step. One calculator jumped between all these structures, which is the likely cause of any warning on its trajectory's energy.", "known_errors": ["Against 15 barriers of small molecules on Ru, Rh, Ir and NiAl, derived from measurements (three are those of functionals that match molecular beams, one of them RPBE), the mean absolute error was 0.41 eV (46% of the mean size) in rev-vdW-DF2, 0.50 (55%) in r²SCAN+rVV10, 0.35 (39%) in optB88-vdW and 0.16 (18%) in RPBE. On average rev-vdW-DF2 put the 7 from the gas 0.56 eV (77%) too low, the 5 splittings on the surface 0.29 eV (31%) too low and the 3 recombinations 0.28 eV (22%) too high. In rev-vdW-DF2, 29 differences between them of over 0.2 eV (0.87 on average) were 58% off, and 86% had the right sign. So rev-vdW-DF2 missed our pass mark (0.2 eV and 25%, with differences under 50% off and 85% right in sign). RPBE met it. Trends between faces are barely tested. No measured case had a halogen, a precursor or a large ligand, or was on Mo or a silicide.", "A random 162 steps were searched again on PET-MAD alone, about three times as hard and from another seed. In rev-vdW-DF2 its top was over 0.1 eV lower (about 14% of a typical barrier) in 24, and that much higher in 11. Only 10 of the lower ones were converged saddles that lead to the products, and those were at most 0.5 eV lower.", "As a test of the program alone, VASP made r²SCAN+rVV10 single points on the same structures for 1099 steps of smaller fragments without spin. Its barriers differed from our DFT code's by a mean 0.004 eV (0.6% of their mean size), and by at most 0.03."], "outcome": "The top is a saddle that was converged on DFT's forces, with a negative curvature along its mode. DFT relaxations from its two sides gave the structures before and after it. Those could stop at 0.05 eV/Å, so either may be a shelf and no true minimum.", "top_above_the_reactants_eV": {"rev-vdW-DF2": 0.74, "r²SCAN+rVV10": 0.83, "optB88-vdW": 0.75, "RPBE": 0.67, "range": "0.16 eV, 21% of their mean size (0.09 eV without RPBE)"}, "rates": {"about": "By transition-state theory, at kT/h over the highest in free energy of the top and the two sides, with no tunnelling, diffusion or count of equivalent paths. Where two fragments meet, a constant is per site, and is to be multiplied by both coverages. The adsorbate's atoms vibrate harmonically on a rigid slab, with imaginary modes and those under 50 cm⁻¹ raised to that, which understates the entropy of what is loosely bound.", "°C": [200, 300, 400], "forward": {"rev-vdW-DF2_zero_point_change_to_the_top_eV": -0.06, "rev-vdW-DF2_prefactor_over_the_top_at_300_°C_per_s": "1.5e+13", "log10_rate_constant_per_s": {"rev-vdW-DF2": [5.9, 7.2, 8.2], "r²SCAN+rVV10": [4.9, 6.4, 7.5], "optB88-vdW": [5.8, 7.2, 8.1], "RPBE": [6.6, 7.8, 8.7], "range": [1.7, 1.4, 1.2], "range_without_RPBE": [1.0, 0.8, 0.7]}}}, "in_rev-vdW-DF2": {"apart": {"SiI2N(CH3)2*": "N to 1 Sc; Si to 2 Sc; I to 2 Sc", "N(CH3)2*": "N to 2 Sc"}, "along_the_path": {"before": {"eV_against_the_top_on_the_structures_mesh": -0.72, "parting_N5–Si10_Å": 1.86, "bonded": "N to 1 Sc; Si to 2 Sc; I to 2 Sc"}, "top": {"eV_against_the_top_on_the_structures_mesh": 0.0, "parting_N5–Si10_Å": 2.71, "bonded": "N to 1 Sc; Si to 2 Sc and 1 Si; I to 2 Sc"}, "after": {"eV_against_the_top_on_the_structures_mesh": -2.15, "parting_N5–Si10_Å": 4.03, "bonded": "N to 2 Sc; Si to 2 Sc and 1 Si; I to 2 Sc (×2)"}}, "at_the_top": {"bonds_to_the_slab_Å": {"N5–Sc(s)": [2.1], "Si10–Si(s)": [2.6], "Si10–Sc(s)": [2.64, 2.88], "I12–Sc(s)": [3.02, 3.12]}, "own_bonds_Å": {"C1–N5": 1.46, "N5–C6": 1.45, "Si10–I11": 2.66, "Si10–I12": 2.75}, "bader_charge_e": -1.36, "bader_charges_e": {"C1": 0.3, "N5": -1.11, "C6": 0.34, "Si10": 0.17, "I11": -0.48, "I12": -0.54}, "work_function_eV": {"clean": 2.93, "with_it": 4.05}, "d_band_centre_of_the_bonded_atoms_when_clean_eV": 1.38, "largest_move_of_a_slab_atom_Å": 0.27, "wavenumbers_cm-1": "115i 16 28 45 55 67 79 92 120 145 152 190 212 239 241 275 314 471 907 1027 1048 1097 1128 1206 1374 1393 1403 1419 1425 1442 2840 2847 2885 2907 2934 2990", "structure_Å": "C1 0.00 0.00 3.02; H2 -0.31 -1.05 3.20; H3 0.92 -0.02 2.40; H4 0.26 0.46 3.99; N5 -1.06 0.73 2.33; C6 -2.21 0.89 3.20; H7 -1.95 1.45 4.12; H8 -2.59 -0.10 3.52; H9 -3.02 1.42 2.68; Si10 -0.11 3.23 1.88; I11 0.95 3.33 4.31; I12 -2.33 4.68 2.59; Sc(s) -0.73 0.92 0.27; Si(s) -0.94 3.55 -0.56; Sc(s) 1.75 3.59 0.04; Sc(s) -1.17 6.18 0.12; Sc(s) -3.60 3.60 0.08"}}, "notes": ["SiI2* has no energy, as it relaxed to SiI* + I*.", "Past the top further bonds part, to give N(CH3)2* + SiI* + I*, so the path doesn't end at the equation's products, and any backward rate follows only from detailed balance."], "run_times": ["a search for a fragment's poses with the learned potential PET-MAD (76 atoms): 713 s on 16 vCPUs (AMD EPYC).", "a search for a step's saddles with the learned potential PET-MAD (76 atoms): 2,634 s on 16 vCPUs (AMD EPYC).", "rev-vdW-DF2 search for a saddle and its ends in our DFT code, with the learned potential PET-MAD choosing the steps, 2 runs (76 atoms): 384 to 1,589 s each on 16 vCPUs (AMD EPYC, Intel Xeon).", "rev-vdW-DF2 relaxation of a slab in our DFT code (64 atoms): 66 s on 16 vCPUs (Intel Xeon).", "rev-vdW-DF2 single point on a slab in our DFT code, with a search for lower electronic states, 3 runs (64 to 76 atoms): 26 to 334 s each on 16 vCPUs (AMD EPYC, Intel Xeon).", "r²SCAN+rVV10 single point on a slab in our DFT code, with a search for lower electronic states, 2 runs (64 to 76 atoms): 99 to 115 s each on 16 vCPUs (AMD EPYC).", "optB88-vdW single point on a slab in our DFT code, with a search for lower electronic states, 2 runs (64 to 76 atoms): 34 to 118 s each on 16 vCPUs (AMD EPYC, Intel Xeon).", "RPBE single point on a slab in our DFT code, with a search for lower electronic states, 2 runs (64 to 76 atoms): 48 to 63 s each on 16 vCPUs (AMD EPYC, Intel Xeon).", "searches for saddles and their ends with a learned potential, and not DFT (76 atoms): 33 s on one shared H100.", "rev-vdW-DF2 force constants of an adsorbate by finite differences in our DFT code, 2 runs (76 atoms): 401 to 499 s each on 16 vCPUs (AMD EPYC)."]}